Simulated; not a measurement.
{"formula": "Sr(N3)Br", "space_group": "P2_1/m", "property": "refractive index and optical absorption", "method": {"name": "r²SCAN by independent particles, moved to HSE06's gap, without excitons, local fields, phonons or spin–orbit coupling", "program": "dft", "known_error": "In our tests on 54 crystals with direct gaps over 1.2 eV, it missed the refractive index measured below the gap by 3% on average, while Abbe numbers were about a quarter too high, and absorption near the edge was often only half the measured."}, "notes": ["Local fields, which are strong in a molecule or a molecular ion, would lower the index most along its bonds, and can halve the birefringence.", "The onsets rest on HSE06's gap, which is too narrow in such halides, and leave out excitons, which lower a real edge and so take back part of that error. In our tests on five, that gap lay from 1.5 eV under the measured edge of absorption to 0.3 above it.", "Coordinates of k are in the reciprocal axes of the conventional cell.", "The remaining notes are on the crystal's structure and ground state.", "r²SCAN makes azides too stable beside N₂. So an azide can seem stable though the real one would release energy by giving off N₂.", "The gap in r²SCAN is typically 20 to 30% too narrow, by our tests."], "caution": "Some of these results are doubtful; see the notes after them.", "values": {"refractive_index_at_long_wavelengths": 1.9, "electronic_permittivity": 3.61, "refractive_index_at_589_nm": 1.94, "refractive_index_at_589_nm_by_polarisation": {"along b": 1.71, "nearly perpendicular to the ab plane": 1.74, "at 6° from a": 2.32}, "birefringence_at_long_wavelengths": 0.556, "birefringence_at_589_nm": 0.611, "abbe_number": 29, "onset_of_direct_absorption_at_1_per_μm_eV": 5.58, "onset_above_band_gap_eV": 0.38, "onset_of_direct_absorption_at_10_per_μm_eV": 5.77, "direct_absorption_at_589_nm_per_μm": 0, "efficiency_of_an_ideal_solar_cell_0.5_μm_thick_by_direct_absorption_percent": 0.0}, "structure": {"cell": {"a": 5.516, "b": 4.333, "c": 7.783, "beta": 100.91}, "sites": [["Sr", "2e", 0.1798, 0.25, 0.2507], ["N", "2e", 0.1368, 0.25, 0.8863], ["N", "2e", 0.3464, 0.25, 0.8719], ["N", "2e", 0.553, 0.25, 0.8587], ["Br", "2e", 0.7363, 0.25, 0.4456]], "relaxed_in": "r²SCAN", "starting_structure": "a calculated one, made by putting other elements into a structure from the Materials Project or the Crystallography Open Database and relaxing it with the learned potential PET-OMat"}, "ground_state": {"method": "r²SCAN", "program": "dft", "energy_above_hull_meV_per_atom": 43, "magnetic_order": "none"}, "notes_on_the_results": {"notes": ["Every transition is moved up by 0.80 eV, which makes the least direct gap 5.22 eV, as in HSE06. That is also its band gap, to within 0.02 eV.", "The transition across r²SCAN's least direct gap, at the zone-boundary point k = (0, 0, 0.5), is forbidden or nearly so: its Kane energy 2|p|²/m is under 0.01 eV. The first transition at that point whose mean Kane energy is 1 eV or more lies 0.52 eV higher.", "Direct absorption that is under 1 per μm, but can still matter in a thick piece, begins at the least direct gap of 5.22 eV.", "Some polarisation reaches 1 per μm at 5.52 eV, and at 5.65 eV all of them do, a spread of 0.13 eV. The first polarisation lies along b and the last nearly perpendicular to the ab plane, 90° apart.", "Up to 12 eV, the mean ε₂, smoothed by 0.1 eV, has peaks of 9.0 at 6.7 eV and 4.0 at 8.6 eV.", "Spin–orbit coupling, which is left out, narrows the least direct gap by 0.14 eV, and may move the onsets by as much."]}, "run_times": {"this_property": ["HSE06 single point with band energies (10 atoms, 36 k-points, bands at 5 k-points): 12 s on 16 vCPUs (Intel Xeon).", "r²SCAN single point with independent-particle optics (10 atoms, 96 k-points, 48-point k-mesh for the optics, 79 bands, k·p interpolation between the k-points): 54 s on 4 vCPUs (Intel Xeon).", "r²SCAN single point with independent-particle optics (10 atoms, 96 k-points, 1 k-point for the optics, 30 empty bands): 16 s on 4 vCPUs (Intel Xeon).", "Together these used 7.9 vCPU-minutes."]}}